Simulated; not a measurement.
{"property": "formation energy and charge levels of a defect in a 2D semiconductor or insulator", "host": "monolayer WSe₂ (2H)", "formula": "WSe2", "defect": "P on a site of Se beside P on a site of Se in the same plane of atoms", "symbol": "P_Se–P_Se", "series": ["Atoms on a site of Se, beside another of the same in the same plane of atoms, in monolayer WSe₂, with what is put in changing", "Monolayers with P on the site of an anion beside P on the site of an anion in the same plane of atoms, with the host changing"], "method": "Plane-wave PAW DFT in our DFT code, on a free-standing monolayer that repeats only in its plane, with no symmetry and no vibrations. r²SCAN+rVV10 made 64 rough relaxations in a cell of 48 sites at one k-point, from different sites, remade bonds, random moves and net spins, and from the lowest neutral shapes among 120 relaxations in the learned potential PET-MAD and in another. r²SCAN+rVV10 relaxed the lowest few at each charge in the main cell of 108 sites at Γ, and HSE06, which has no dispersion here, relaxed the lowest few of those, and each charge's shape at the next. r²SCAN+rVV10 also tried HSE06's lowest. rev-vdW-DF2 relaxed only r²SCAN+rVV10's lowest, or failing that HSE06's. Each of these three functionals has its own lattice, which is held. Forces were brought under 0.025 eV/Å. The charges from −2 to +2 were tried. The screened hybrid is a single point on HSE06's structure. It is r²SCAN with a share of exact exchange that follows the sheet's calculated screening, from 6% at short range to 100% at long range. Spin–orbit coupling is only in the values that name it, which are single points with any moment along the normal. Each listed charge's lowest state in the main cell was tested by our DFT code's search for lower electronic states. A charged cell is corrected to a lone defect by our own form of the dielectric-slab correction (after Komsa and others, Phys. Rev. X 4, 031044), with r²SCAN+rVV10's static polarisabilities and the far atoms' potentials.", "lab_check_and_known_error": "This kind missed its lab check for levels, sites and ionisation energies, and passed it for the type of doping. The levels were measured by tunnelling in Mo and W dichalcogenides on substrates, while these sheets are free, and are themselves uncertain by 0.1 to 0.35 eV. With spin–orbit shifts added, HSE06's one-electron levels missed 21 measured depths by 0.30 eV on average (14% of the gap, against a mark of 10%), mostly by being shallower, and ordered 87% of clearly different pairs rightly. Its charge transition levels missed 12 by 0.29 eV (15%), the screened hybrid's by 0.27 (14%), and both ordered only 55% rightly. HSE06 had the measured type of doping in 24 of 26 cases, and the site, shape or spin in 10 of 14, some of them measured on thicker crystals, and two hosts' ionisation energies missed by 3% on average. Before doubtful measurements were set aside those were 25 of 29, 10 of 15 and, for three hosts, 6%. No formation energy was checked against a measurement. In r²SCAN+rVV10, and mostly in Mo and W dichalcogenides, a cell about twice as large moved formation energies and levels by 0.02 eV on average (under 1% of the mean energy or gap), though a shallow carrier's can move by 0.2. In that functional VASP repeated 49 formation energies to 0.02 eV on average (0.7% of their mean size), and 99 levels to under 0.01 eV (0.3% of the gap). In 59 cases from across this kind, a search with three times the starts found an HSE06 state that was over 0.1 eV lower (4% of a typical gap) at 10 of 195 charges, by up to 0.85 eV, though at none in a Mo or W dichalcogenide.", "definitions": "A defect counts as named while its guests stay near their sites and no other atom leaves its own by most of a bond. Other defects of the same atoms, such as swaps, weren't searched in full. Charge transition levels are thermodynamic, between the lowest shapes and spins found at each charge, and include the weakly screened energy of charging a sheet in vacuum. Of the band gaps, only the screened hybrid's and G₀W₀'s have that energy too, so a level just beyond another method's edge (a negative depth) can be inside a free sheet's gap. The screened hybrid's depths can be a few tenths of an eV too large, as its gap is mostly wider than G₀W₀'s and lacks spin–orbit coupling. A substrate or a dielectric would narrow the gap, and make donors and acceptors shallower. A carrier spreads over the cell if its mean weight on the outer half of the atoms is over 60% of that on all. A charge that is only such a carrier isn't counted, and a method that doesn't hold a charge has no value for its levels. A defect that is positive at mid-gap acts as a donor, and one that is negative as an acceptor, while a neutral one may still be a deep trap. There two charges are given where a level lies within 0.1 eV, and a neutral defect's spread carrier counts as given up. The screening length is 2π times the in-plane polarisability. One-electron levels are Kohn–Sham eigenvalues above that method's valence band, aligned by the far atoms with no charge correction. They're among the ten bands on either side of the last filled one, less those that spread over the cell. Without spin or spin–orbit coupling each holds two electrons. HSE06's solid reservoirs have r²SCAN+rVV10's cells, which are scaled to its own minimum unless they hold layers, chains or molecules. In a limit that is rich in one of the host's elements, the monolayer sets the other's, and no further compound is considered. A method in which the monolayer is unstable against its elements has no such limits. Heights count from the bent sheet, and nearest atoms are in Å from the defect's middle, with z along the normal. Moments are Hirshfeld's. A small v is a vacancy.", "notes": ["P_Se–P_Se(0) has opposed moments in HSE06, which favours them, so it may be a broken-symmetry stand-in for the true spin state. Its largest moment is 0.3 μB there, and 0.3 in r²SCAN+rVV10.", "P_Se–P_Se(0) ended with other moments in r²SCAN+rVV10 with spin–orbit coupling than it started with.", "At the charge +2, HSE06 didn't hold a further hole at the defect.", "In the screened hybrid the charge +1 is stable over less than 0.15 eV, which is within the method's error."], "host_values": {"lattice_constants_Å": {"HSE06": [3.287], "r²SCAN+rVV10": [3.299], "rev-vdW-DF2": [3.304]}, "bonds_in_HSE06_Å": {"W–Se": [2.52]}, "band_gap_eV": {"HSE06": 2.08, "screened hybrid": 2.58, "r²SCAN+rVV10": 1.7, "rev-vdW-DF2": 1.6, "r²SCAN+rVV10 with spin–orbit coupling": 1.41, "G₀W₀ from r²SCAN, on HSE06's structure": 2.35}, "valence_band_from_the_vacuum_eV": {"HSE06": -5.47, "screened hybrid": -5.77, "r²SCAN+rVV10": -5.34, "rev-vdW-DF2": -5.31, "r²SCAN+rVV10 with spin–orbit coupling": -5.09}, "static_screening_length_in_r²SCAN+rVV10_Å": 44.1, "formation_energy_eV_per_formula_unit": {"HSE06": -1.94, "r²SCAN+rVV10": -1.62, "rev-vdW-DF2": -1.48}}, "formation_energy_when_neutral_eV": {"from black P and solid Se (P3_121)": {"HSE06": 3.08, "r²SCAN+rVV10": 2.92, "rev-vdW-DF2": 2.68}, "on the two limits": "They are lower bounds, since a guest's own compounds with the host's elements may form first, which can raise them by several eV.", "W-rich, with P from black P": {"HSE06": 1.14, "r²SCAN+rVV10": 1.3, "rev-vdW-DF2": 1.2}, "Se-rich, with P from black P": {"HSE06": 3.08, "r²SCAN+rVV10": 2.92, "rev-vdW-DF2": 2.68}}, "energy_to_part_it_into_its_two_neutral_defects_eV": {"HSE06": 0.07, "r²SCAN+rVV10": 0.08, "rev-vdW-DF2": 0.12}, "charge_with_the_Fermi_level_at_mid_gap": {"HSE06": "-1", "screened hybrid": "-1", "r²SCAN+rVV10": "-1", "rev-vdW-DF2": "-1"}, "charges_stable_within_the_gap": {"HSE06": [0, -1, -2], "screened hybrid": [1, 0, -1, -2]}, "charge_transition_levels": [{"transition": "(+1/0)", "caution": "Some of these results are doubtful; see the notes after them.", "from_the_vacuum_eV": {"HSE06": -5.74, "screened hybrid": -5.73}, "above_the_valence_band_eV": {"HSE06": -0.27, "screened hybrid": 0.04}, "below_the_conduction_band_eV": {"HSE06": 2.34, "screened hybrid": 2.54}, "notes_on_the_results": {"caution": ["The defect overlaps its images, so this value depends on the cell's size."]}}, {"transition": "(0/-1)", "caution": "Some of these results are doubtful; see the notes after them.", "from_the_vacuum_eV": {"HSE06": -4.89, "screened hybrid": -4.9, "r²SCAN+rVV10": -4.87, "rev-vdW-DF2": -4.88, "r²SCAN+rVV10 with spin–orbit coupling": -4.77}, "above_the_valence_band_eV": {"HSE06": 0.59, "screened hybrid": 0.87, "r²SCAN+rVV10": 0.47, "rev-vdW-DF2": 0.43, "r²SCAN+rVV10 with spin–orbit coupling": 0.32}, "below_the_conduction_band_eV": {"HSE06": 1.49, "screened hybrid": 1.71, "r²SCAN+rVV10": 1.23, "rev-vdW-DF2": 1.17, "r²SCAN+rVV10 with spin–orbit coupling": 1.09}, "notes_on_the_results": {"caution": ["In r²SCAN+rVV10 with spin–orbit coupling a carrier spreads over the cell, unlike in HSE06."]}}, {"transition": "(-1/-2)", "from_the_vacuum_eV": {"HSE06": -3.96, "screened hybrid": -3.95, "r²SCAN+rVV10": -3.92, "rev-vdW-DF2": -3.96, "r²SCAN+rVV10 with spin–orbit coupling": -3.9}, "above_the_valence_band_eV": {"HSE06": 1.52, "screened hybrid": 1.82, "r²SCAN+rVV10": 1.42, "rev-vdW-DF2": 1.35, "r²SCAN+rVV10 with spin–orbit coupling": 1.19}, "below_the_conduction_band_eV": {"HSE06": 0.56, "screened hybrid": 0.76, "r²SCAN+rVV10": 0.28, "rev-vdW-DF2": 0.25, "r²SCAN+rVV10 with spin–orbit coupling": 0.22}}], "agreement_of_the_methods": "HSE06, r²SCAN+rVV10 and rev-vdW-DF2 agree on the sign of the formation energy from the elements, and span 0.40 eV, or 13% of the largest. HSE06, screened hybrid, r²SCAN+rVV10 and rev-vdW-DF2 agree on its charge at mid-gap. From the vacuum, the 2 functionals' (+1/0) levels span 0.01 eV, or 0% of HSE06's gap. From the vacuum, the 4 functionals' (0/-1) levels span 0.03 eV, or 1% of HSE06's gap. From the vacuum, the 4 functionals' (-1/-2) levels span 0.04 eV, or 2% of HSE06's gap.", "states": [{"charge": 1, "method": "HSE06", "net_spin_μB": 1, "structure": "One P lies 0.14 Å inwards from a site of Se, with 3 W at 2.40 (×2) and 2.43 Å. One P lies 0.14 Å inwards from a site of Se, with 3 W at 2.40 (×2) and 2.43 Å. The two sites are 3.29 Å apart, in one plane of atoms. The P and the other P are 3.32 Å apart.", "largest_moments_μB": ["W 0.19", "P 0.17", "P 0.17", "W 0.10", "W 0.10", "W 0.07", "W 0.07"], "Bader_charges_e": ["P -0.57", "P -0.57"], "one_electron_levels_in_the_gap_eV": {"HSE06": ["0.23: up, empty, 67% on W, 27% on Se, 6% on P", "0.28: down, empty, 66% on W, 27% on Se, 6% on P", "0.48: down, empty, 47% on W, 31% on P, 22% on Se"]}, "charge_correction_eV": 0.67, "nearest_atoms": ["P 0.83 -1.44 1.48", "P -0.83 1.44 1.48", "W -0.72 -0.42 -0.03", "W 0.85 -3.30 -0.05", "W -2.43 2.38 -0.05", "W 2.41 -0.45 -0.07", "W 0.82 2.31 -0.07", "Se 4.07 -1.41 1.60", "Se 0.81 4.23 1.61", "Se 0.83 -1.43 -1.76", "Se -4.08 1.43 1.64", "Se -0.80 -4.24 1.64", "Se -0.82 1.44 -1.77", "Se 2.43 1.40 1.63", "Se -2.43 -1.40 1.61", "Se -2.45 4.27 1.63", "Se 2.47 -4.26 1.63"]}, {"charge": 0, "method": "HSE06", "net_spin_μB": 0, "structure": "One P lies 0.25 Å inwards from a site of Se, with 3 W at 2.37 Å. One P lies 0.25 Å inwards from a site of Se, with 3 W at 2.37 Å. The two sites are 3.29 Å apart, in one plane of atoms. The P and the other P are 3.31 Å apart.", "largest_moments_μB": ["P -0.34", "P 0.34", "W 0.07", "W -0.07"], "Bader_charges_e": ["P -0.56", "P -0.56"], "one_electron_levels_in_the_gap_eV": {"HSE06": ["0.58: up, empty, 40% on W, 37% on P, 23% on Se", "0.58: down, empty, 41% on W, 37% on P, 23% on Se"], "r²SCAN+rVV10 with spin–orbit coupling": ["0.35: empty"]}, "nearest_atoms": ["P 0.83 -1.43 1.38", "P -0.83 1.43 1.38", "W 0.82 -3.33 -0.03", "W -2.47 2.38 -0.03", "W -0.84 -0.48 -0.02", "W 2.48 -0.48 -0.03", "W 0.82 2.39 -0.03", "Se 0.83 -1.43 -1.72", "Se -0.83 1.43 -1.72", "Se 2.44 1.41 1.64", "Se -4.11 1.41 1.65", "Se -0.83 -4.26 1.65", "Se -2.46 4.27 1.64", "Se 2.47 -4.27 1.65", "Se 0.81 4.27 1.65", "Se 4.10 -1.44 1.65", "Se -2.49 -1.44 1.64"], "next_states_found": [{"higher_by_eV": {"HSE06": 0.06}, "net_spin_μB": 2, "structure": "One P lies 0.16 Å inwards from a site of Se, with 3 W at 2.40 Å. One P lies 0.14 Å inwards from a site of Se, with 3 W at 2.41 (×2) and 2.42 Å. The two sites are 3.29 Å apart, in one plane of atoms. The P and the other P are 3.31 Å apart."}]}, {"charge": -1, "method": "HSE06", "net_spin_μB": 1, "structure": "One P lies 0.17 Å inwards from a site of Se, with 3 W at 2.41 Å. One P lies 0.16 Å inwards from a site of Se, with 3 W at 2.41 Å. The two sites are 3.29 Å apart, in one plane of atoms. The P and the other P are 3.28 Å apart.", "largest_moments_μB": ["W 0.20", "P 0.19", "P 0.18", "W 0.06", "W 0.06"], "Bader_charges_e": ["P -0.60", "P -0.60"], "one_electron_levels_in_the_gap_eV": {"HSE06": ["0.69: down, empty, 44% on W, 33% on P, 22% on Se"], "r²SCAN+rVV10 with spin–orbit coupling": ["0.19: empty"]}, "charge_correction_eV": 0.76, "nearest_atoms": ["P 0.82 -1.42 1.46", "P -0.82 1.42 1.46", "W 2.46 -0.50 -0.04", "W 0.82 -3.30 -0.05", "W -2.44 2.36 -0.04", "W 0.79 2.38 -0.04", "W -0.81 -0.47 -0.03", "Se 0.83 -1.43 -1.74", "Se -0.82 1.43 -1.74", "Se 2.42 1.39 1.62", "Se -0.81 -4.24 1.64", "Se -4.08 1.42 1.64", "Se 2.46 -4.25 1.63", "Se -2.45 4.25 1.63", "Se 4.09 -1.43 1.64", "Se 0.81 4.26 1.64", "Se -2.45 -1.42 1.63"]}, {"charge": -2, "method": "HSE06", "net_spin_μB": 0, "structure": "One P lies 0.10 Å inwards from a site of Se, with 3 W at 2.44 (×2) and 2.45 Å. One P lies 0.10 Å inwards from a site of Se, with 3 W at 2.44 Å. The two sites are 3.29 Å apart, in one plane of atoms. The P and the other P are 3.21 Å apart.", "Bader_charges_e": ["P -0.63", "P -0.63"], "one_electron_levels_in_the_gap_eV": {"HSE06": ["0.18: filled, 65% on W, 26% on Se, 9% on P", "0.24 (×2): filled, 60% on W, 24% on Se, 16% on P"], "r²SCAN+rVV10 with spin–orbit coupling": ["0.09 (×2): filled", "0.20 (×2): filled"]}, "charge_correction_eV": 3.07, "nearest_atoms": ["P 0.80 -1.39 1.50", "P -0.80 1.39 1.50", "W 2.44 -0.50 -0.07", "W 0.79 2.36 -0.06", "W -0.78 -0.45 -0.10", "W 0.82 -3.27 -0.06", "W -2.42 2.35 -0.06", "Se -2.40 -1.38 1.60", "Se 2.41 1.39 1.60", "Se -0.80 -4.22 1.62", "Se -2.44 4.23 1.62", "Se 2.44 -4.23 1.62", "Se -4.06 1.42 1.62", "Se 4.07 -1.41 1.62", "Se 0.81 4.23 1.62", "Se 0.84 -1.42 -1.78", "Se -0.82 1.44 -1.78"]}], "run_times": ["r²SCAN+rVV10 single point in our DFT code (48 atoms): 18 s on 4 vCPUs (AMD EPYC).", "r²SCAN+rVV10 rough relaxations of the search, up to eight in turn, in our DFT code, 16 runs (48 atoms): 38 to 1,146 s each on 4 vCPUs (AMD EPYC 9755).", "relaxations with a learned potential, and not DFT (48 atoms): 2 s on one shared H100.", "relaxations with the learned potential PET-MAD, and not DFT (48 atoms): 101 s on 16 vCPUs (AMD EPYC).", "r²SCAN+rVV10 single point in our DFT code, 5 runs (108 atoms): 36 to 157 s each on 16 vCPUs (AMD EPYC, AMD EPYC 9755, Intel Xeon 6975P-C).", "r²SCAN+rVV10 relaxation in our DFT code, 9 runs (108 atoms): 89 to 362 s each on 16 vCPUs (AMD EPYC 9755, Intel Xeon 6975P-C).", "HSE06 single point in our DFT code (108 atoms): 14 s on one H200.", "HSE06 relaxation in our DFT code, 7 runs (108 atoms): 14 to 38 s each on one H100.", "HSE06 search for a lower electronic state in our DFT code, 5 runs (108 atoms): 45 to 85 s each on one H100.", "screened hybrid single point in our DFT code (108 atoms): 24 s on one H100.", "screened hybrid single point with a search for a lower electronic state in our DFT code, 4 runs (108 atoms): 44 to 130 s each on one H100.", "rev-vdW-DF2 single point in our DFT code (108 atoms): 27 s on 16 vCPUs (AMD EPYC).", "rev-vdW-DF2 relaxation with a search for a lower electronic state in our DFT code, 4 runs (108 atoms): 81 to 548 s each on 16 vCPUs (AMD EPYC 9755, Intel Xeon 6975P-C).", "r²SCAN+rVV10 search for a lower electronic state in our DFT code, 4 runs (108 atoms): 428 to 1,043 s each on 16 vCPUs (Intel Xeon 6975P-C).", "r²SCAN+rVV10 spin–orbit single point in our DFT code (108 atoms): 14 s on one H100.", "r²SCAN+rVV10 spin–orbit single point with a search for a lower electronic state in our DFT code, 3 runs (108 atoms): 20 to 77 s each on one H100."]}